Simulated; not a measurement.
{"formula": "Zn2SnSiAs4", "space_group": "I-4", "property": "core-level shift in X-ray photoemission", "of": {"line": "Sn 3d", "reference": "white tin, in space group 141"}, "method": {"name": "r²SCAN without spin–orbit coupling, with a core electron taken out of one atom in a supercell of 64 atoms, and the valence electrons relaxed (ΔSCF). Our own script subtracts the reference crystal's result", "program": "VASP 6.6.1, with our DFT code and pydefect 0.10.1 for a charged supercell's images", "known_error": "In our tests on 31 lines of mostly covalent crystals with a gap and no oxygen or halogen, it missed the measured shifts by 0.3 eV on average, usually too high, and by about 0.9 in diamond, AlN and ZnS, while in ionic oxides most shifts were about 1 eV too high."}, "notes": ["The hole leaves the supercell charged. The screening part includes a correction of +0.15 eV for its periodic images, with the electrons' permittivity of 12.1 to 12.2 that our DFT code gives in r²SCAN.", "Counted from the valence band's top, as the known error's measurements of such crystals are too, a shift tells as much of that top as of the atom's charge. Counted from the Fermi level, as most spectra are, the line would lie higher by up to that top's real distance from the conduction band. The top is r²SCAN's, whose error differs between kinds of state, so a small shift between two crystals with unlike tops may be the functional's.", "A positive shift is a higher binding energy than the reference's. The initial-state part is from the level's depth in the ground state, and the screening part is positive where the hole is screened less well than in the reference. Satellites, vibrations and surfaces are left out.", "The level's depth is from the crystal's own cell, and the screening part from two runs of the supercell with the same settings, with the hole and without. There the hole's atom is a species of its own, and the others may have softer PAW files.", "The reference was calculated at its measured structure."], "values": {"binding_energy_from_the_valence_band_top_eV": 485.51, "binding_energy_shift_eV": 0.61, "initial_state_part_eV": 0.05, "screening_part_eV": 0.56, "counted_from": "the valence band's top", "reference_counted_from": "the Fermi level"}, "structure": {"cell": {"a": 5.733, "c": 11.356}, "sites": [["Zn", "2a", 0, 0, 0], ["Zn", "2c", 0, 0.5, 0.25], ["Sn", "2b", 0, 0, 0.5], ["Si", "2d", 0, 0.5, 0.75], ["As", "8g", 0.2297, 0.2454, 0.8672]], "relaxed_in": "r²SCAN", "starting_structure": "a calculated one from the Open Quantum Materials Database"}, "ground_state": {"method": "r²SCAN", "program": "our DFT code", "energy_above_hull_meV_per_atom": 7, "magnetic_order": "none"}, "notes_on_the_results": {"notes": ["The remaining notes are on the crystal's structure and ground state.", "At its size, the gap in r²SCAN is typically 20 to 40% too narrow, by our tests, and can be under half the real one."]}, "run_times": {"this_property": ["Our DFT code, r²SCAN DFPT permittivity and Born charges with their ground state (8 atoms, 200 k-points, further k-points of its own for the field's response): 54 s on 16 vCPUs (AMD EPYC).", "pydefect, image-charge correction: 1 s on 4 vCPUs (Intel Xeon).", "Its runs, timed or not, include those on its reference."]}}